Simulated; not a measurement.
{"formula": "Sn2SeS3", "space_group": "Cm", "property": "lattice thermal conductivity", "of": {"temperature_K": 600}, "method": {"name": "the phonons' Boltzmann equation with three-phonon, four-phonon and isotope scattering, and wave-like tunnelling between branches, on forces from r²SCAN+rVV10", "program": "The DFT code, phono3py 4.13 and FourPhonon 1.3, with our own scripts for the force constants", "known_error": "In our test of r²SCAN+rVV10 near 300 K on 14 crystals of layers or chains, and none of molecules, it was typically a factor of 1.4 from the measured value, and mostly too high."}, "notes": ["Se and S are ordered here on sites with like surroundings, over which a real sample may mix them at random. The conductivity is the ordered model's. Scattering by disorder is left out, so the disordered alloy's may be several times lower, above all where it mixes unlike masses.", "The conductivity is a mean over directions, for the perfect lattice as it is at 0 K, whether or not that survives to this temperature.", "The force constants were fitted to the forces in 244 randomly displaced supercells, with Born charges found by perturbation theory with r²SCAN.", "Across weak bonds the value is the least sure: in three layered crystals, other random supercells moved it by 11 to 24%, and the ratio of the best direction to the worst by up to 37%.", "The strongest bonds set the cubic forces' share, which says little of a loosely held atom.", "The carriers' medians are weighted by the heat that each mode carries, and that of the free path needn't be the product of the other two. These medians follow whichever modes still carry the heat, so more scattering can raise them.", "The carriers' speed along a direction is only its part that way, and the figures that name no direction are of the mean.", "Branches are counted from the lowest at each wavevector.", "The phonons' mesh has 2,090 wavevectors, and a listed mode's share of the heat is that of all its equivalent wavevectors together. The modes nearest Γ also stand for the longer waves that the mesh misses, so their shares, and those of the lowest frequencies, depend on the mesh.", "Tunnelling between branches is in the conductivity, and is left out of the shares of the heat and of the medians.", "An element's sites are numbered in the order in which the structure lists them.", "Wavevectors q are in the reciprocal axes of the conventional cell.", "The values leave out spin–orbit coupling.", "The remaining notes are on the crystal's structure and ground state.", "The gap in r²SCAN+rVV10 is typically 20 to 30% too narrow, by our tests."], "caution": "Some of these results are doubtful; see the notes after them.", "structure": {"cell": {"a": 13.688, "b": 3.704, "c": 6.407, "beta": 117.83}, "sites": [["Sn", "2a", 0, 0, 0], ["Sn", "2a", 0.5004, 0, 0.4974], ["Se", "2a", 0.1332, 0, 0.7982], ["S", "2a", 0.3799, 0, 0.711], ["S", "2a", 0.6196, 0, 0.2848], ["S", "2a", 0.8798, 0, 0.2128]], "relaxed_in": "r²SCAN+rVV10", "starting_structure": "a calculated one from the Open Quantum Materials Database"}, "values": {"conductivity_W_per_m_K": 3.9, "conductivity_by_axis_W_per_m_K": {"a": 1.9, "b": 5.4, "c": 5.5}, "principal_conductivities_W_per_m_K": [0.89, 5.4, 5.5], "isotopically_pure_conductivity_W_per_m_K": 4.0, "conductivity_in_100_nm_grains_W_per_m_K": 2.8, "conductivity_by_axis_within_one_100_nm_grain_W_per_m_K": {"a": 1.3, "b": 4.0, "c": 3.9}, "frequency_below_which_heat_is_carried_in_100_nm_grains_cm-1": {"50%": 58, "90%": 122}, "percent_of_heat_by_the_lowest_three_branches_in_100_nm_grains": 62, "lattice_thermal_diffusivity_mm2_per_s": 2.3, "isochoric_heat_capacity_MJ_per_m3_K": 1.69, "heat_carriers": {"median_free_path_nm": 25, "median_speed_km_per_s": 2.8, "median_lifetime_ps": 8.9, "percent_of_heat_capacity_that_carries_half_the_heat": 1.7}, "heat_carriers_along_the_best_direction": {"median_speed_km_per_s": 2.5, "median_lifetime_ps": 7.8, "percent_of_heat_capacity_that_carries_half_the_heat": 0.88}, "heat_carriers_along_the_worst_direction": {"median_speed_km_per_s": 1.3, "median_lifetime_ps": 36, "percent_of_heat_capacity_that_carries_half_the_heat": 0.12}, "frequency_below_which_heat_is_carried_cm-1": {"50%": 48, "90%": 113}, "percent_of_heat_by_frequency_cm-1": {"0 to 20": 9, "20 to 40": 35, "40 to 60": 20, "60 to 80": 9, "80 to 100": 12, "100 to 120": 8, "120 to 140": 3, "over 140": 4}, "percent_of_heat_by_branch": {"1": 16, "2": 20, "3": 35, "4": 15, "5": 8, "6": 2, "7 to 18": 4}, "modes_that_carry_the_most_heat": [{"branch": 3, "at": "q = (0, 0, 1/11)", "equivalent_wavevectors": 2, "frequency_cm-1": 25, "speed_km_per_s": 5.1, "lifetime_ps": 77, "percent_of_heat": 2.8}, {"branch": 3, "at": "q = (1/5, 1/19, 0)", "equivalent_wavevectors": 4, "frequency_cm-1": 26, "speed_km_per_s": 4.7, "lifetime_ps": 43, "percent_of_heat": 2.3}, {"branch": 3, "at": "q = (0, 1/19, 0)", "equivalent_wavevectors": 2, "frequency_cm-1": 24, "speed_km_per_s": 5.0, "lifetime_ps": 60, "percent_of_heat": 2.0}, {"branch": 3, "at": "q = (1/5, 1/19, −1/11)", "equivalent_wavevectors": 4, "frequency_cm-1": 35, "speed_km_per_s": 5.0, "lifetime_ps": 28, "percent_of_heat": 1.6}, {"branch": 3, "at": "q = (1/5, 0, −1/11)", "equivalent_wavevectors": 2, "frequency_cm-1": 25, "speed_km_per_s": 5.0, "lifetime_ps": 42, "percent_of_heat": 1.6}, {"branch": 3, "at": "q = (1/5, 0, 1/11)", "equivalent_wavevectors": 2, "frequency_cm-1": 27, "speed_km_per_s": 4.4, "lifetime_ps": 68, "percent_of_heat": 1.4}, {"branch": 3, "at": "q = (0, 1/19, 1/11)", "equivalent_wavevectors": 4, "frequency_cm-1": 35, "speed_km_per_s": 5.0, "lifetime_ps": 23, "percent_of_heat": 1.4}, {"branch": 3, "at": "q = (1/5, 0, 0)", "equivalent_wavevectors": 2, "frequency_cm-1": 13, "speed_km_per_s": 2.2, "lifetime_ps": 170, "percent_of_heat": 1.3}], "heat_capacity_weighted_anharmonic_linewidth_percent_of_frequency": 4.3, "cubic_forces_at_classical_thermal_displacements_percent_of_harmonic": 23, "four_phonon_percent_of_heat_carrying_phonons_scattering": 8, "tunnelling_percent_of_conductivity": 4}, "ground_state": {"method": "r²SCAN+rVV10", "program": "dft", "energy_above_hull_meV_per_atom": 7, "magnetic_order": "none"}, "notes_on_the_results": {"notes": ["The direction of the lowest principal value lies along the normal to b and c.", "The conductivity would be 9% higher without four-phonon scattering, and 5% lower in the relaxation-time approximation.", "Our own correction for the longest sound waves, which phono3py's mesh samples poorly, gives 8% of the conductivity.", "The grains' walls are taken to scatter every phonon. The conductivity in grains includes 0.16 W/(m K) of tunnelling, which was calculated again with the walls' scattering added to the modes' widths. The values by axis within one grain include tunnelling.", "Tunnelling isn't calculated again for the mean values without four-phonon scattering and with one isotope of each element, but is held at 0.16 W/(m K).", "By the fitted force constants, the lowest optical mode at Γ is 71 cm⁻¹, with 79% of its kinetic energy on Sn (41% on Sn1 and 37% on Sn2), 11% on S and 10% on Se; and the lowest mode of the waves that double the cell, at the zone-boundary point q = (1, 0, 0), is 25 cm⁻¹, moving the atoms mostly along b, with 61% of its kinetic energy on Sn (31% on Sn2 and 30% on Sn1), 21% on S and 18% on Se. Under 40 cm⁻¹ the fit can be off by tens of cm⁻¹, and can hide a weak instability. A mode can be low because its atoms are heavy, so these shares needn't show which atom is held most loosely.", "At 600 K its phonons are strongly damped. Heat then also shifts their frequencies, which is left out, and can change the value by a third or more.", "A separate calculation of its harmonic spectrum, by frozen waves, found no imaginary mode at its own wavevectors.", "The remaining notes are on the crystal's structure and ground state.", "The crystal's relaxation moved far from the starting structure."]}, "run_times": {"this_property": ["Drawing of randomly displaced supercells: 1 s on 4 vCPUs (AMD EPYC).", "r²SCAN+rVV10 single point, 122 runs: from 5 s (24 atoms, 18 k-points) to 21 s (30 atoms, 32 k-points) on 16 vCPUs (AMD EPYC), summing to 18 min.", "r²SCAN+rVV10 single point, 126 runs: from 11 s (18 atoms, 12 k-points) to 29 s (30 atoms, 2×2×2 k-mesh) on 4 vCPUs (AMD EPYC), summing to 34 min.", "r²SCAN DFPT permittivity and Born charges with their ground state (6 atoms, 120 k-points, 847-point k-mesh for the density and further k-points of its own for the field's response): 47 s on 16 vCPUs (AMD EPYC).", "phono3py and FourPhonon, phonon Boltzmann transport with three-phonon scattering and randomly sampled four-phonon processes, after a fit of force constants to given forces (6 atoms, 2,090 three-phonon q-points): 5.3 min on 16 vCPUs (AMD EPYC).", "Together these used 8.7 vCPU-hours."]}}